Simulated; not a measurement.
{"step": "N2H4* + Cl* → NH2NH* + HCl*", "covered_by": "Cl*, 8 in the cell, or 7.2 a nm²", "face": "Mo(321)", "about": "Part of a network of reactions for the thermal atomic layer deposition of Mo on itself. The slab was cut from the crystal at rev-vdW-DF2's lattice (a = 3.149 Å), and is 8.2 Å thick, with its lowest 45% of atoms held. It has narrow (110) terraces, between close-packed steps. In rev-vdW-DF2's tests of this slab with Cl, CO and an adatom, a finer k-mesh than the energies' moved an energy of adsorption by up to 0.02 eV (0.9%), a wider cell (where the site was the same) by 0.010 eV (0.5%), and more held layers by 0.007 eV (0.4%), where the percentages are of those energies' mean size.", "method": "Plane-wave PAW DFT in our DFT code. rev-vdW-DF2 made the structures and vibrations, from starts that learned potentials proposed, and r²SCAN+rVV10, optB88-vdW and RPBE are single points on those structures. optB88-vdW is close kin to rev-vdW-DF2, so their agreement shows little. RPBE has no dispersion, so it binds large fragments too weakly, to the slab and to each other. A star marks what is adsorbed. Energies are electronic, with no zero-point energy unless they say so. PET-MAD ran with D3 dispersion. The slab is Mo66, with its lowest 30 atoms held, in a cell of 1.11 nm² by 25 Å, with a dipole correction. Its k-mesh is 2×2 shifted for structures and 3×3 for energies, which are extrapolated from a Gaussian smearing of 0.2 eV. Each energy had a search for lower electronic states. rev-vdW-DF2's also tested for a magnet, and the other methods have spin only where it found one. In a bond or a structure the slab's atoms are marked (s) and the layer's (l), and z is from the slab's highest atom under the layer alone. Atoms count as bonded within 1.22 times the sum of their covalent radii plus 0.1 Å, and hollows of different stacking aren't told apart. Wavenumbers are with the slab held still, so by the reduced mass the stretch of a bond to one of its atoms is too low, by up to about half where that atom is much the lighter. The layer is held still too, so the stretch of a heavy atom's bond to one of its light atoms can be several times too low. The layer's copies are spectators, and whatever the equation names is added to them. Every structure has that same count, which stay whole on the slab but are arranged anew, and its energy is taken against the layer alone, as its own search arranged it, which needn't be the lowest way. What is added can squeeze the spectators into the rest of a small cell, which can cost more than on a wide face at this coverage. Only a metal atom that is added, bare or in a complex, may bond to spectators, and not if one of its ligands is their like. Any other bond to one counts as another species, and so as another step. Whether such a layer would form, or last at a process's temperature, isn't tested here. Each reactant and product is at its lowest found, in a cell of its own with the whole layer.", "the_layer_alone_in_rev-vdW-DF2": {"copies_by_their_bonds": {"Cl to 2 Mo": 5, "Cl to 3 Mo": 3}}, "search": "The learned potential PET-MAD began 18 scans and 40 guesses with the bonds half made, tried tops in 96 further arrangements of the spectators, and refined the lowest. DFT tried 2 of its lowest paths, and a lower one may exist. Moves between sites, of the spectators too, are taken to be faster than the step.", "known_errors": ["Against 15 barriers of small molecules on Ru, Rh, Ir and NiAl, derived from measurements (three are those of functionals that match molecular beams, one of them RPBE), the mean absolute error was 0.41 eV (46% of the mean size) in rev-vdW-DF2, 0.50 (55%) in r²SCAN+rVV10, 0.35 (39%) in optB88-vdW and 0.16 (18%) in RPBE. On average rev-vdW-DF2 put the 7 from the gas 0.56 eV (77%) too low, the 5 splittings on the surface 0.29 eV (31%) too low and the 3 recombinations 0.28 eV (22%) too high. In rev-vdW-DF2, 29 differences between them of over 0.2 eV (0.87 on average) were 58% off, and 86% had the right sign. So rev-vdW-DF2 missed our pass mark (0.2 eV and 25%, with differences under 50% off and 85% right in sign). RPBE met it. Trends between faces are barely tested. No measured case had a halogen, a precursor or a large ligand, or was on Mo or a silicide.", "That check is of clean faces. Among spectators only two values were checked, water's binding among O on Ru and CO's barrier to burning among O on Rh (with 0.44 of a layer, against the measured 0.5), and the mean absolute error was 0.18 eV (20% of the mean size) in rev-vdW-DF2, 0.33 (37%) in r²SCAN+rVV10, 0.18 (21%) in optB88-vdW and 0.27 (30%) in RPBE. These are too few for a pass.", "A lower arrangement may exist. A fragment that is no step's reactant has seldom had such a start.", "Of 161 random states and tops on covered faces, a search twice as long from another seed found one lower by over 0.1 eV for 29 (18%), by 1.12 eV at most, and only a higher one for 25. It found one for 1 of the 2 that had none.", "In 14 random cases with no spin in the narrower cells, VASP's r²SCAN+rVV10 gave the saddles' heights over their two ends within 0.008 eV of this program's on average (1.0% of their mean size), and 0.04 eV at worst."], "outcome": "The top is a saddle that was converged on DFT's forces, with a negative curvature along its mode. DFT relaxations from its two sides gave the structures before and after it. Those could stop at 0.05 eV/Å, so either may be a shelf and no true minimum.", "top_above_the_reactants_eV": {"covered": {"rev-vdW-DF2": 1.75, "r²SCAN+rVV10": 1.81, "optB88-vdW": 1.79, "RPBE": 1.65, "range": "0.16 eV, 9% of their mean size (0.06 eV without RPBE)"}}, "top_above_the_products_eV": {"covered": {"rev-vdW-DF2": 0.25, "r²SCAN+rVV10": 0.16, "optB88-vdW": 0.31, "RPBE": 0.37, "range": "0.21 eV, 77% of their mean size (0.15 eV without RPBE)"}}, "reaction_energy_eV": {"covered": {"rev-vdW-DF2": 1.5, "r²SCAN+rVV10": 1.66, "optB88-vdW": 1.48, "RPBE": 1.28, "range": "0.38 eV, 26% of their mean size (0.18 eV without RPBE)", "signs": "agree"}, "clean": {"rev-vdW-DF2": 1.64, "r²SCAN+rVV10": 1.76, "optB88-vdW": 1.67, "RPBE": 1.76}}, "rates": {"about": "By transition-state theory, at kT/h over the highest in free energy of the top and the two sides, with no tunnelling, diffusion or count of equivalent paths. Where two fragments meet, a constant is per site, and is to be multiplied by both coverages. The adsorbate's atoms vibrate harmonically on a rigid slab, with imaginary modes and those under 50 cm⁻¹ raised to that, which understates the entropy of what is loosely bound. They leave out the layer's own vibrations and the entropy of its arrangements.", "°C": [200, 300, 400], "forward": {"rev-vdW-DF2_zero_point_change_to_the_top_eV": -0.18, "rev-vdW-DF2_prefactor_over_the_top_at_300_°C_per_s": "3.7e+13", "log10_rate_constant_per_s": {"rev-vdW-DF2": [-3.2, -0.2, 1.9], "r²SCAN+rVV10": [-3.9, -0.8, 1.4], "optB88-vdW": [-3.7, -0.6, 1.6], "RPBE": [-2.2, 0.6, 2.6], "range": [1.7, 1.4, 1.2], "range_without_RPBE": [0.7, 0.6, 0.5]}}, "backward": {"rev-vdW-DF2_zero_point_change_to_the_top_eV": -0.03, "rev-vdW-DF2_prefactor_over_the_top_at_300_°C_per_s": "1.2e+12", "log10_rate_constant_per_s": {"rev-vdW-DF2": [9.8, 10.2, 10.5], "r²SCAN+rVV10": [10.8, 11.0, 11.1], "optB88-vdW": [9.2, 9.6, 10.0], "RPBE": [8.5, 9.1, 9.5], "range": [2.3, 1.9, 1.6], "range_without_RPBE": [1.6, 1.4, 1.1]}}}, "in_rev-vdW-DF2": {"apart": {"N2H4*": "N to 1 Mo (×2)", "Cl*": "Cl to 2 Mo", "HCl*": "it lies clear of the slab", "NH2NH*": "N to 2 Mo; N to 1 Mo"}, "along_the_path": {"before": {"eV_against_the_top_on_the_structures_mesh": -0.68, "parting_N1–H2_Å": 1.03, "forming_H2–Cl7_Å": 2.97, "bonded": "N to 1 Mo (×2); Cl to 3 Mo"}, "top": {"eV_against_the_top_on_the_structures_mesh": 0.0, "parting_N1–H2_Å": 1.36, "forming_H2–Cl7_Å": 1.5, "bonded": "N to 2 Mo; N to 1 Mo"}, "after": {"eV_against_the_top_on_the_structures_mesh": -0.26, "parting_N1–H2_Å": 3.03, "forming_H2–Cl7_Å": 1.31, "bonded": "N to 2 Mo; N to 1 Mo"}}, "at_the_top": {"bonds_to_the_slab_Å": {"N1–Mo(s)": [2.23, 2.45], "N4–Mo(s)": [2.19]}, "own_bonds_Å": {"N1–H2": 1.36, "N1–H3": 1.03, "N1–N4": 1.45, "N4–H5": 1.04, "N4–H6": 1.03, "H2–Cl7": 1.5}, "bader_charge_e": -0.49, "bader_charges_e": {"N1": -0.79, "H2": 0.41, "H3": 0.38, "N4": -0.74, "H5": 0.42, "H6": 0.4, "Cl7": -0.56}, "work_function_eV": {"the_layer_alone": 5.08, "with_it": 5.01}, "wavenumbers_cm-1": "481i 41 61 83 190 226 361 407 585 637 685 918 1097 1114 1184 1271 1371 1568 3207 3343 3361", "to_the_nearest_spectators_Å": ["H5–Cl(l) 2.64", "N1–Cl(l) 2.89", "N4–Cl(l) 3.06"], "structure_Å": "N1 0.00 0.00 1.88; H2 -0.11 -1.20 2.51; H3 0.59 0.62 2.45; N4 -1.39 0.42 1.99; H5 -1.93 -0.42 2.27; H6 -1.51 1.15 2.70; Cl7 -0.70 -2.42 3.16; Mo(s) -1.03 1.04 -0.08; Mo(s) 0.91 -0.71 -0.03; Cl(l) -3.92 -1.17 0.71; Cl(l) 2.76 -0.82 1.61; Cl(l) -0.95 3.30 1.09"}}, "notes": ["HCl* is bound differently on the clean face (Cl to 2 Mo), so the two faces' values are of unlike states.", "The clean face's top is no saddle."], "doubts": ["Some of these results are doubtful; see the notes after them."], "notes_on_the_results": {"doubts": ["In rev-vdW-DF2 3 of 4 starts of HCl* on the clean face didn't stay as they were. The lowest of those became Cl* + H*, 2.75 eV below the given state, which may be short-lived."]}, "run_times": ["a search for a fragment's layers with the learned potential PET-MAD (84 atoms): 1,745 s on 16 vCPUs (AMD EPYC).", "anneals by molecular dynamics, and relaxations with a learned potential, and not DFT (74 atoms): 164 s on one shared H100.", "relaxations with a learned potential, and not DFT (74 atoms): 1 s on one shared H100.", "rev-vdW-DF2 relaxation of a slab in our DFT code, 5 runs (74 atoms): 88 to 129 s each on 16 vCPUs (AMD EPYC, Intel Xeon).", "rev-vdW-DF2 single point on a slab in our DFT code, with a search for lower electronic states, 3 runs (74 to 81 atoms): 23 to 435 s each on 16 vCPUs (AMD EPYC).", "a search for a fragment's poses with the learned potential PET-MAD (72 atoms): 180 s on 16 vCPUs (AMD EPYC).", "a search for a step's saddles with the learned potential PET-MAD, 2 runs (73 to 81 atoms): 2,072 to 2,612 s each on 16 vCPUs (AMD EPYC, Intel Xeon).", "a search for a fragment's poses among spectators with the learned potential PET-MAD (80 atoms): 274 s on 16 vCPUs (AMD EPYC).", "rev-vdW-DF2 search for a saddle and its ends in our DFT code, with the learned potential PET-MAD choosing the steps (81 atoms): 2,856 s on 16 vCPUs (Intel Xeon).", "r²SCAN+rVV10 single point on a slab in our DFT code, with a search for lower electronic states, 2 runs (74 to 81 atoms): 201 to 363 s each on 16 vCPUs (AMD EPYC, Intel Xeon).", "optB88-vdW single point on a slab in our DFT code, with a search for lower electronic states, 2 runs (74 to 81 atoms): 65 to 78 s each on 16 vCPUs (AMD EPYC).", "RPBE single point on a slab in our DFT code, with a search for lower electronic states, 2 runs (74 to 81 atoms): 65 to 110 s each on 16 vCPUs (AMD EPYC, Intel Xeon).", "rev-vdW-DF2 force constants of an adsorbate by finite differences in our DFT code, 2 runs (81 atoms): 251 to 1,435 s each on 16 vCPUs (AMD EPYC, Intel Xeon)."]}